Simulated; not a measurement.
{"formula": "Mg14ZnCoO16", "space_group": "Pmmm", "property": "orbital make-up of the electronic states", "method": {"name": "r²SCAN+U (U = 2.3 eV on Co), with Löwdin's projections of the states", "program": "our DFT code", "known_error": "In our tests on eleven compounds of Cr to Ni, VASP's U, which acts on other orbitals than our DFT code's, gave the d states 1 to 9 points more of the valence edge, in one made the lowest empty state another band's, and moved the d states' centre up by up to 0.4 eV and the anion's p down by up to 0.6 in the five where those were compared, while another choice of orbitals often changes a share by 10 to 60% of itself."}, "notes": ["Our DFT code projects the states on free atoms' orbitals, made orthogonal by Löwdin's method, and our own script averages over energy, so counts and shares are approximate.", "A shell's centre is the mean energy of the middle 80% of its filled states, over all its element's atoms, and its marks are the means around their 10% and 90% points. Its count includes its share of the bonds, so a formally empty shell has one too.", "What a shell has below the lowest energy that is counted, as in the 2s bands of N, O and F, is left out, so its count can be short.", "In our tests against measurement (in arXiv:1505.05245 and arXiv:2007.11150), r²SCAN put the d states of Zn and Cd 1.6 to 3.2 eV too high.", "Energies are from the valence-band top, and states are counted down to −12 eV, or −17 for Zn 3d. A shell may have gaps between its marks, so its centre is a mean and needn't be a level. Weight in a distant band can pull a mark far out, and the centre too.", "The U lowers the filled states of the shell that it acts on and raises the empty ones, so these figures depend on its size.", "The shares of the highest filled and the lowest empty state are means over any states that are degenerate with them. Those within 0.3 eV can differ, since a flatter band nearby can outweigh that state.", "The rest of the states lies in shells that aren't named, such as most elements' outer s, or in no orbital, as between the atoms. Most metals' empty p shells aren't projected on, so their neighbours' counts and shares take in part of that weight.", "The remaining notes are on the crystal's structure and ground state.", "In our tests on oxides, the gap in r²SCAN with a U missed measured ones by 0.5 eV on average, and was about as often too wide as too narrow.", "r²SCAN+U can choose the wrong magnetic order, or give one to a crystal that really has none."], "caution": "The crystal's structure or ground state is in some doubt; see the notes after the results.", "structure": {"cell": {"a": 4.212, "b": 8.425, "c": 8.428}, "sites": [["Mg", "1a", 0, 0, 0], ["Mg", "1e", 0, 0.5, 0], ["Mg", "2o", 0.5, 0.25, 0], ["Mg", "2p", 0.5, 0.25, 0.5], ["Mg", "2s", 0.5, 0, 0.2502], ["Mg", "2t", 0.5, 0.5, 0.2503], ["Mg", "4u", 0, 0.2501, 0.2502], ["Zn", "1c", 0, 0, 0.5], ["Co", "1g", 0, 0.5, 0.5], ["O", "1b", 0.5, 0, 0], ["O", "1d", 0.5, 0, 0.5], ["O", "1f", 0.5, 0.5, 0], ["O", "1h", 0.5, 0.5, 0.5], ["O", "2m", 0, 0.25, 0], ["O", "2n", 0, 0.2499, 0.5], ["O", "2q", 0, 0, 0.2467], ["O", "2r", 0, 0.5, 0.2467], ["O", "4v", 0.5, 0.25, 0.2508]], "relaxed_in": "r²SCAN+U (U = 2.3 eV on Co)", "starting_structure": "a calculated one from the Materials Project"}, "values": {"filled_shells": {"Zn 3d": {"electrons_per_atom": 9.9, "centre_eV": -5.06, "lower_mark_eV": -5.9, "upper_mark_eV": -2.8}, "Co 3d": {"electrons_per_atom": 7.2, "centre_eV": -2.62, "lower_mark_eV": -5.4, "upper_mark_eV": -0.3}, "O 2p": {"electrons_per_atom": 5.5, "centre_eV": -2.99, "lower_mark_eV": -5.1, "upper_mark_eV": -1.5}}, "shares_within_0.3_eV_of_the_valence_band_top_percent": {"O 2p": 48, "Co 3d": 45, "Zn 3d": 4, "the rest": 2}, "shares_within_0.3_eV_of_the_conduction_band_bottom_percent": {"Co 3d": 93, "O 2p": 5, "the rest": 2}, "shares_of_the_highest_filled_state_percent": {"O 2p": 60, "Co 3d": 29, "Zn 3d": 8, "the rest": 3}, "shares_of_the_lowest_empty_state_percent": {"Co 3d": 93, "O 2p": 4, "the rest": 2}}, "ground_state": {"method": "r²SCAN+U", "program": "our DFT code", "energy_above_hull_meV_per_atom": 6, "magnetic_order": "antiferromagnetic"}, "notes_on_the_results": {"notes": ["The remaining notes are on the crystal's structure and ground state.", "The electrons with a U may settle in several states, and this is the lowest that a search found in this cell."]}, "run_times": {"this_property": ["Our DFT code, r²SCAN+U single point with density of states (64 atoms, 36 k-points, 392-point k-mesh for the density of states, spin-polarised): 7.4 min on 16 vCPUs (AMD EPYC)."]}}